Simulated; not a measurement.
{"formula": "FeP4", "space_group": "C222_1", "property": "Seebeck coefficient against doping and temperature", "of": {"carriers": "holes"}, "method": {"name": "Boltzmann equation at a constant relaxation time, on r²SCAN's bands with spin–orbit coupling", "program": "The DFT code and BoltzTraP2 26.3.1", "known_error": "In our only tests with gaps over 1 eV in r²SCAN, on three oxides and TiCoSb, whose gaps reach 2.2 eV, it fell short of all 14 measured coefficients, typically by a third."}, "notes": ["BoltzTraP2 interpolated the bands from 385 k-points that symmetry leaves distinct, and misses further points near the edges by about 1 meV.", "Each mass is that of one parabolic band with as many holes and the same conductivity or Seebeck coefficient. Those are of the holes alone, and count the undoped crystal's own among them.", "The values without an axis are for grains of all orientations side by side.", "While one sign of carrier conducts, the coefficient depends on how the relaxation time changes with energy, and not on its length. The second set of values has scattering in proportion to the density of states, which in doped crystals missed measurements by more, nearly always falling short, and sometimes had the wrong sign.", "The highest power factor is sought among the dopings of 10¹⁷ to 10²¹ per cm³ that give the coefficient the carriers' own sign, and leave the Fermi level within 0.5 eV of the gap.", "Doping only moves the Fermi level in the static crystal's bands, which is crude at 10²¹ per cm³. Phonon drag and polarons are left out, and whether the crystal can be so doped or so heated isn't calculated.", "The remaining notes are on the crystal's structure and ground state.", "A real form can lie above another if it is made at high pressure or temperature. DFT can also misrank two forms, as r²SCAN puts rutile above anatase, and hcp Co above bcc.", "r²SCAN puts the magnetic metals Cr, Fe and Co too low in energy beside many of their compounds, so one that has been made can seem unstable, most of all where that element is among its competing phases.", "The gap in r²SCAN is typically 20 to 30% too narrow, by our tests."], "caution": "Some of these results are doubtful; see the notes after them.", "values": {"net_doping_per_cm3": [1e+18, 1e+19, 1e+20, 1e+21], "seebeck_coefficient_microvolt_per_K": {"300 K": [571, 375, 194, 64], "600 K": [677, 479, 285, 118], "900 K": [493, 535, 342, 161]}, "seebeck_coefficient_with_scattering_by_density_of_states_microvolt_per_K": {"300 K": [473, 280, 120, 30], "600 K": [593, 396, 208, 56], "900 K": [444, 456, 265, 89]}, "seebeck_coefficient_by_axis_microvolt_per_K": {"a": {"300 K": [565, 370, 190, 59], "600 K": [670, 472, 278, 108], "900 K": [554, 526, 332, 151]}, "b": {"300 K": [573, 376, 190, 62], "600 K": [674, 477, 283, 122], "900 K": [535, 538, 345, 168]}, "c": {"300 K": [577, 381, 202, 71], "600 K": [688, 490, 296, 125], "900 K": [402, 542, 351, 167]}}, "conductivity_over_relaxation_time_1e18_per_ohm_m_s": {"300 K": [0.029, 0.29, 2.8, 22], "600 K": [0.024, 0.24, 2.4, 20], "900 K": [0.026, 0.19, 1.9, 16]}, "conductivity_over_relaxation_time_by_axis_1e18_per_ohm_m_s": {"a": {"300 K": [0.038, 0.38, 3.6, 28], "600 K": [0.031, 0.31, 3.0, 23], "900 K": [0.03, 0.24, 2.3, 19]}, "b": {"300 K": [0.022, 0.22, 2.2, 16], "600 K": [0.018, 0.18, 1.8, 14], "900 K": [0.019, 0.15, 1.4, 12]}, "c": {"300 K": [0.027, 0.26, 2.6, 24], "600 K": [0.024, 0.24, 2.4, 21], "900 K": [0.028, 0.2, 2.0, 18]}}, "undoped_seebeck_coefficient_microvolt_per_K": {"600 K": -173, "900 K": -147}, "undoped_seebeck_coefficient_with_scattering_by_density_of_states_microvolt_per_K": {"600 K": -235, "900 K": -106}, "undoped_seebeck_coefficient_by_axis_microvolt_per_K": {"a": {"600 K": 33, "900 K": 18}, "b": {"600 K": -37, "900 K": -60}, "c": {"600 K": -408, "900 K": -310}}, "undoped_conductivity_over_relaxation_time_1e18_per_ohm_m_s": {"600 K": 0.00026, "900 K": 0.018}, "undoped_conductivity_over_relaxation_time_by_axis_1e18_per_ohm_m_s": {"a": {"600 K": 0.00028, "900 K": 0.018}, "b": {"600 K": 0.00017, "900 K": 0.012}, "c": {"600 K": 0.00034, "900 K": 0.024}}, "undoped_carriers_of_each_sign_per_cm3": {"600 K": 4600000000000000.0, "900 K": 3.9e+17}, "fermi_level_below_the_valence_band_top_eV": {"300 K": [-0.1, -0.04, 0.04, 0.17], "600 K": [-0.27, -0.15, -0.02, 0.15], "900 K": [-0.46, -0.29, -0.11, 0.1]}, "conductivity_mass_in_electron_masses": {"300 K": [0.97, 0.98, 1.0, 1.3], "600 K": [1.2, 1.2, 1.2, 1.4], "900 K": [1.5, 1.5, 1.5, 1.7]}, "seebeck_mass_in_electron_masses": {"300 K": [1.8, 1.8, 2.0, 2.2], "600 K": [2.1, 2.1, 2.1, 2.2], "900 K": [2.2, 2.2, 2.2, 2.3]}, "highest_power_factor_over_relaxation_time_1e10_W_per_m_K2_s": {"300 K": 12, "600 K": 29, "900 K": 42}, "doping_at_that_power_factor_per_cm3": {"300 K": 3e+20, "600 K": 6e+20, "900 K": 9e+20}, "seebeck_coefficient_at_that_power_factor_microvolt_per_K": {"300 K": 124, "600 K": 155, "900 K": 169}, "gap_of_these_bands_eV": 1.07}, "structure": {"cell": {"a": 4.989, "b": 10.205, "c": 5.53}, "sites": [["Fe", "4b", 0, 0.1736, 0.25], ["P", "8c", 0.1802, 0.1823, 0.6339], ["P", "8c", 0.2116, 0.4812, 0.6976]], "relaxed_in": "r²SCAN", "starting_structure": "a measured one from the Crystallography Open Database"}, "ground_state": {"method": "r²SCAN", "program": "dft", "energy_above_hull_meV_per_atom": 27, "magnetic_order": "none"}, "notes_on_the_results": {"notes": ["The undoped crystal's own electrons and holes change the coefficient by 10 μV/K or more up to 10¹⁸ per cm³ at 900 K, and the second set's often at heavier doping and lower temperature too. Those values hang on the gap, and on giving electrons and holes the same relaxation time. r²SCAN usually makes a gap too narrow. HSE06 gives these bands a gap of 1.81 eV.", "The bands have a gap of 1.07 eV, against a gap of 1.10 eV without spin–orbit coupling.", "Within 0.3 eV of their top, the valence bands have maxima at a point near k = (0.4, 0, 0) (2 valleys, in one spin–orbit branch), at a point near k = (0.4, 0, 0) (2 valleys, in one spin–orbit branch, 0.03 eV lower) and at the zone-boundary point k = (0, 1, 0) (one valley, 0.03 eV lower). Here k is in the reciprocal axes of the conventional cell. Valleys with a barrier of under 15 meV between them count as one. Where the coupling parts the spins, a valley that is named for a point may lie beside it.", "The undoped values hang on the gap, and the coefficient above all on the assumption that electrons and holes have the same relaxation time. At 600 K they hold only for a perfect crystal, since a real one's defects can outnumber so few carriers. At 600 K the coefficient can be tens of μV/K off, since the sums count no state over 18 kT from the Fermi level. At 300 K the gap is too wide for the sums to give them.", "The remaining notes are on the crystal's structure and ground state.", "The crystal lies 27 meV per atom above another structure of this formula, a measured one (COD 1539808) in space group C2/c."]}, "run_times": {"this_property": ["r²SCAN+SOC single point with band energies, 3 runs (10 atoms, 72 k-points): from 15 s (bands at 60 k-points) to 28 s (bands at 151 k-points) on 16 vCPUs (AMD EPYC), summing to 70 s.", "BoltzTraP2, band interpolation and Boltzmann transport (10 atoms, 24 bands, 385 irreducible k-points): 12 s on 4 vCPUs (AMD EPYC).", "BoltzTraP2, band interpolation and search for valleys (10 atoms, 24 bands, 385 irreducible k-points): 4 s on 4 vCPUs (AMD EPYC).", "Together these used 20 vCPU-minutes."]}}